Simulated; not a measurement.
{"formula": "Ag6BiF12", "space_group": "P-1", "property": "band gap and magnetic moments under pressure", "method": {"name": "r²SCAN, from cells of slightly less and more volume with the shape and atoms relaxed, at 0 K", "program": "dft", "known_error": "In our tests of r²SCAN on nine mostly stiff crystals without moments, the gap's dE/d ln V was on average 1.0 eV from the measured one and its dE/dP 7 meV per GPa, though a soft crystal's error per GPa can be many times that, and those tests say nothing of a magnet's slopes."}, "notes": ["The slopes leave out spin–orbit coupling, which can change them.", "The remaining notes are on the crystal's structure and ground state.", "r²SCAN can choose the wrong magnetic order, or give one to a crystal that really has none."], "caution": "Some of these results are doubtful; see the notes after them.", "structure": {"cell": {"a": 6.767, "b": 8.633, "c": 10.451, "alpha": 92.17, "beta": 90.08, "gamma": 106.97}, "sites": [["Ag", "2i", 0.0819, 0.4703, 0.3295], ["Ag", "2i", 0.0925, 0.9916, 0.838], ["Ag", "2i", 0.1887, 0.4027, 0.9823], ["Ag", "2i", 0.1938, 0.8712, 0.4791], ["Ag", "2i", 0.3554, 0.298, 0.6029], ["Ag", "2i", 0.3765, 0.7844, 0.1097], ["Bi", "2i", 0.4542, 0.2133, 0.2365], ["F", "2i", 0.0744, 0.3488, 0.5089], ["F", "2i", 0.0784, 0.5604, 0.143], ["F", "2i", 0.1107, 0.026, 0.612], ["F", "2i", 0.1237, 0.2449, 0.1677], ["F", "2i", 0.1857, 0.944, 0.1808], ["F", "2i", 0.2279, 0.7083, 0.6886], ["F", "2i", 0.2842, 0.2343, 0.8362], ["F", "2i", 0.3143, 0.7211, 0.3578], ["F", "2i", 0.3676, 0.935, 0.892], ["F", "2i", 0.4171, 0.0985, 0.4324], ["F", "2i", 0.44, 0.4305, 0.3469], ["F", "2i", 0.4648, 0.6327, 0.9321]], "relaxed_in": "r²SCAN", "starting_structure": "a calculated one from the Alexandria database"}, "values": {"gap_slope_with_pressure_meV_per_GPa": null, "gap_slope_with_log_volume_eV": null, "least_direct_gap_slope_with_log_volume_eV": null, "log_moment_slope_with_log_volume": -0.16, "hydrostatic_bulk_modulus_GPa": 50.4}, "ground_state": {"method": "r²SCAN", "program": "dft", "energy_above_hull_meV_per_atom": 30, "band_gap_eV": 0.26, "band_gap_with_spin_orbit_eV": 0.25, "magnetic_order": "antiferromagnetic", "kind_of_order_is_decided_in_this_method": false}, "notes_on_the_results": {"notes": ["With 1% less and more volume (steps of 0.01 in ln V), and the shape and atoms relaxed, in the same magnetic order, the pressure changes by +0.51 and −0.49 GPa, which is a bulk modulus of 50.4 GPa. Each 1% of volume changes a by 0.21%, b by 0.30% and c by 0.51%, and the angles too.", "The r²SCAN gap changes by 0 meV when squeezed and by −8 meV when stretched. Those make no single slope. The squeezed side alone gives a dE/d ln V of −0.02 eV and the stretched side −0.76, and neither counts as a result.", "The least direct gap changes by +9 meV when squeezed and by −19 meV when stretched. Those make no single slope. The squeezed side alone gives a dE/d ln V of −0.92 eV and the stretched side −1.92, and neither counts as a result.", "The integral of the spin density's size, which is 0.16 μB per atom, changes by +0.23% when squeezed and by −0.10% when stretched, so d ln m/d ln V is −0.16.", "The remaining notes are on the crystal's structure and ground state.", "The crystal's relaxation began in space group R-3 with 19 atoms in the primitive cell, and didn't keep that symmetry.", "Against the structure on which the magnetic orders were first compared, the lowest one's relaxation strains the crystal by up to 2.0% and shifts atoms by up to 1.49 Å.", "The ground state's band edges weren't searched for again with spin–orbit coupling, so its gap with that may be too wide.", "Without a U, the gap in r²SCAN of a compound with moments on an open d shell can be several times too narrow."]}, "run_times": {"this_property": ["r²SCAN relaxation in a fixed cell, 11 runs (76 atoms, 45 k-points, spin-polarised): from 93 s (1 step) to 12 min (9 steps) on 16 vCPUs (AMD EPYC), summing to 80 min.", "r²SCAN single point with band energies, 3 runs (76 atoms, 45 k-points, bands at 86 k-points, spin-polarised): 5.6 to 6.9 min each on 16 vCPUs (AMD EPYC), summing to 19 min.", "Together these used 26 vCPU-hours."]}}